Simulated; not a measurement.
{"formula": "CrPoBr", "space_group": "P3m1", "property": "Bader charges", "method": {"name": "r²SCAN+rVV10, with Bader's analysis of the density", "program": "our DFT code", "known_error": "In our tests on over 100 crystals, our DFT code's and VASP's mean charges of an element differed by 0.01 e in the median, and by about 0.3 e at most, in perchlorates, where our DFT code's match a calculation with all the electrons."}, "notes": ["A Bader charge is not an oxidation state: in a salt it's usually smaller, and in an alloy it also counts how the atoms share the space.", "Our own script averages the atoms' charges, and gives any maximum of the density on a bond between two like atoms of a non-metal or metalloid to those atoms.", "The values leave out spin–orbit coupling.", "The remaining notes are on the crystal's structure and ground state.", "Nearly all the compounds of Po from which the hull is built are copies of like elements' compounds, so a missing competing phase is likelier than usual.", "Without spin–orbit coupling, the gap in r²SCAN+rVV10 of a compound of Pb, Bi or Po can be far wider than the real one, as it is in PbTe and Bi₂Te₃.", "With spin–orbit coupling a gap in r²SCAN+rVV10 is usually too narrow, so it needn't be nearer the real one than the gap without.", "r²SCAN+rVV10 can choose the wrong magnetic order, or give one to a crystal that really has none."], "structure": {"cell": {"a": 3.842, "c": 6.533}, "sites": [["Cr", "1a", 0, 0, 0], ["Po", "1b", "1/3", "2/3", 0.2541], ["Br", "1c", "2/3", "1/3", 0.7728]], "relaxed_in": "r²SCAN+rVV10", "starting_structure": "a guess, made by putting other elements into another crystal's structure, with its cell estimated from like compounds, by learned potentials and a fit to DFT's volumes"}, "values": {"mean_charges_e": {"Cr": 1.05, "Po": -0.4, "Br": -0.65}, "mean_basin_volumes_Å3": {"Cr": 12.5, "Po": 38.4, "Br": 32.5}}, "ground_state": {"method": "r²SCAN+rVV10", "program": "our DFT code", "energy_above_hull_meV_per_atom": 0, "magnetic_order": "ferromagnetic"}, "run_times": {"this_property": ["Our DFT code, r²SCAN+rVV10 single point with Bader charges (3 atoms, 576 k-points, spin-polarised): 16 s on 4 vCPUs (AMD EPYC)."]}}